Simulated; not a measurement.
{"formula": "CeCl6F2", "space_group": "P-1", "property": "band gap", "method": {"name": "HSE06, without phonons or spin–orbit coupling, but for the values that name the coupling", "program": "dft", "known_error": "In our three tests on gaps that end in an empty f level, HSE06 without spin–orbit coupling lay 0 to 1.1 eV above the measured optical gap."}, "notes": ["The change that spin–orbit coupling makes to the gap is from HSE06 made self-consistent with it.", "Coordinates of k are in the reciprocal axes of the conventional cell."], "values": {"band_gap_eV": 1.68, "gap_type": "direct", "valence_top_at": "zone-boundary point k = (0, 0, 0.5)", "conduction_bottom_at": "zone-boundary point k = (0, 0, 0.5)", "least_direct_gap_eV": 1.68, "band_gap_with_spin_orbit_eV": 1.55, "gap_type_with_spin_orbit": "indirect, but nearly direct", "conduction_bottom_with_spin_orbit_at": "zone-boundary point k = (0.5, 0, 0)", "least_direct_gap_with_spin_orbit_eV": 1.58}, "structure": {"cell": {"a": 3.776, "b": 7.324, "c": 8.16, "alpha": 77.84, "beta": 77.52, "gamma": 84.43}, "sites": [["Ce", "1a", 0, 0, 0], ["Cl", "2i", 0.069, 0.3646, 0.5428], ["Cl", "2i", 0.0797, 0.6095, 0.8995], ["Cl", "2i", 0.2057, 0.9568, 0.6867], ["F", "2i", 0.4827, 0.8354, 0.0843]], "relaxed_in": "r²SCAN+rVV10", "starting_structure": "a calculated one from the Alexandria database"}, "ground_state": {"method": "r²SCAN+rVV10", "program": "dft", "energy_above_hull_meV_per_atom": 75, "band_gap_eV": 0.42, "magnetic_order": "none"}, "notes_on_the_results": {"notes": ["The conduction bands are as low at the zone-boundary point k = (0.5, 0, 0), to within 0.01 eV."]}, "run_times": {"this_property": ["HSE06 single point with band energies, 2 runs (9 atoms, bands at 6 k-points): 46 s (30 k-points) and 3.0 min (84 k-points) on 16 vCPUs.", "r²SCAN+SOC single point with band energies (9 atoms, 63 k-points, with a search for the band edges over many further k-points): 14 s on 16 vCPUs (Intel Xeon).", "HSE06+SOC single point with band energies (9 atoms, 30 k-points, bands at 2 k-points): 4.9 min on 16 vCPUs (AMD EPYC).", "r²SCAN single point (9 atoms, 54 k-points): 12 s on 4 vCPUs (Intel Xeon).", "r²SCAN single point (9 atoms, 210 k-points): 5 s on 16 vCPUs (AMD EPYC).", "r²SCAN single point with band energies (9 atoms, 120 k-points, bands at 349 k-points): 16 s on 16 vCPUs (Intel Xeon).", "r²SCAN single point with band energies (9 atoms, 120 k-points, bands at 8 k-points): 9 s on 4 vCPUs (AMD EPYC).", "Together these used 2.5 vCPU-hours."]}}